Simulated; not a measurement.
{"formula": "Sr6GaN5", "space_group": "P6_3/mcm", "property": "pair of antisites", "of": {"defect": "Ga and Sr on each other's sites", "ends_as": "another defect, in which an exchanged atom lies far from the site that it was given", "charge": 0}, "method": {"name": "r²SCAN supercell, relaxed in a fixed cell", "program": "dft", "known_error": "It wasn't checked against measurement; in our tests larger cells changed it by up to 0.52 eV, and may change it by more where the two atoms aren't neighbours or leave their sites."}, "notes": ["Two nearby atoms of unlike elements, from among Ga and Sr, were exchanged in a supercell of 72 atoms that repeats every 11.6 Å, and all atoms were relaxed in the fixed cell.", "Only the neutral defect was calculated, though in a crystal with a gap a charged one may cost less."], "structure": {"cell": {"a": 6.671, "c": 12.989}, "sites": [["Sr", "12k", 0.4077, 0, 0.1241], ["Ga", "2a", 0, 0, 0.25], ["N", "4d", "1/3", "2/3", 0], ["N", "6g", 0.7161, 0, 0.25]], "relaxed_in": "r²SCAN", "starting_structure": "a measured one from the Crystallography Open Database"}, "values": {"energy_to_exchange_two_nearby_atoms_eV": 3.05}, "ground_state": {"method": "r²SCAN", "program": "dft", "energy_above_hull_meV_per_atom": 0, "magnetic_order": "none"}, "notes_on_the_results": {"notes": ["The pair is Ga–Sr (3.17 Å), whose exchange takes 3.05 eV.", "The exchanged Sr ends 1.1 Å and the exchanged Ga ends 1.1 Å from the site that it was given, so the energy is that of what the swap turns into, and not of a plain pair of antisites. The distances that shorten by 0.4 Å or more, to under 3.6 Å, are 3 Ga–Sr from 3.48 to 3.01 Å, 3 Ga–N from 2.60 to 1.93 Å, 1 N–N from 3.85 to 3.29 Å and 2 N–N from 4.04 to 3.34 Å. In all, 1 Ga, 1 Sr and 1 N move by 0.6 to 1.1 Å.", "The crystal's gap in r²SCAN is 0.53 eV, and the swap leaves no level deep in it, and no free electrons or holes.", "A learned potential (PET-OMat) gave DFT its first guess, and found no other low minimum by pushing the atoms around this pair, leaving aside any in which it goes back.", "The remaining notes are on the crystal's structure and ground state.", "At its size, the gap in r²SCAN is typically 20 to 40% too narrow, by our tests, and can be under half the real one."]}, "run_times": {"this_property": ["The learned potential PET-OMat, relaxations of a supercell with an antisite pair (72 atoms, 1 defect position): 35 s on 16 vCPUs (Intel Xeon).", "r²SCAN relaxation in a fixed cell, 2 runs (72 atoms, 2×2×2 k-mesh): 35 s (5 steps) and 36 s (6 steps) on 16 vCPUs (AMD EPYC).", "r²SCAN single point, 3 runs (72 atoms): from 35 s (2×2×2 k-mesh, spin-polarised) to 1.7 min (48 k-points) on 16 vCPUs (AMD EPYC), summing to 3.0 min.", "r²SCAN single point, 2 runs (24 atoms): 15 s (24 k-points) and 29 s (144 k-points) on 4 vCPUs (AMD EPYC).", "Together these used 79 vCPU-minutes.", "Its runs, timed or not, include those on the perfect crystal."]}}